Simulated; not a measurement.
{"film": "amorphous InGaZnO₄", "defect": "one H in an oxygen vacancy", "method": "Plane-wave PAW DFT in VASP 6.6.1, with the potentials In_d, Ga_d_GW, Zn, O and H, at 450 eV, in a periodic amorphous cell of about 72 metal atoms, made self-consistent at the one k-point (¼, ¼, ¼). Each run begins with a rough one in PBEsol, which in a charged cell gives a BRMIX warning, as it starts from neutral atoms. Every run is a single point at a structure that r²SCAN relaxed in our DFT code, in a cell that a learned potential had quenched. A defect's structure is a minimum from a search about one site. It needn't be the lowest there, nor its charge the stable one. The cell has one defect for about 100 O, and a uniform background cancels any charge. Its O are matched to the perfect film's by the least movement, which also names any vacant site, and a distance from the defect is from the nearest of that site and its H. r²SCAN and LAK are meta-GGAs, and HSE06 is a screened hybrid. A quadrupole coupling, as NMR sees it, is C_Q = eQV_zz/h, where V_zz is the largest principal value in size of the electric field gradient at the nucleus, with the atoms at rest and no spin. η is that tensor's asymmetry, from 0 to 1, and near 1 the sign of C_Q means little. Q is 2.85783 for ²H, −25.58 for ¹⁷O, 772 for ¹¹⁵In, 107 for ⁷¹Ga and 122 for ⁶⁷Zn, in mb (Pyykkö, Mol. Phys. 116, 1328, 2018), the last good to 8%. The cores are frozen, so their polarisation is left out. The atoms described are any H, any hydroxyl's O, the nearest metal to any H on metal and, where electrons are trapped, the nearby metal or pair of metals whose spheres gain most s electrons in r²SCAN. Beside an H, those must also match the metals that hold the electrons in our DFT code. If that leaves no O or no metal, the most changed one is added, which is that within 4 Å whose 1s level the defect moves most, up or down. In, Ga and Zn count as bonded to O within 2.65, 2.35 and 2.5 Å, and to H within 2.45, 2.2 and 2.25, and H to O within 1.3.", "film's_making": "The film is modelled by 8 cubic, periodic and stoichiometric cells of 168 atoms, with no surface and no hydrogen of their own. A learned potential cooled each from a melt, at 10 K/ps from 1,900 to 700 K, at no pressure. r²SCAN relaxed the cells to zero pressure, though a cube keeps a shear stress of about 1 GPa, and aged them: it put a vacancy (neutral, and +2) or a proton at each O, or a hydride beside each metal atom, relaxed, undid that and relaxed again, and kept any form that was over 0.04 eV lower with no O–O or metal–metal bond. A wider search can still find lower ones. A sputtered or ALD film isn't made so, and its structure may differ.", "known_errors": "Against PySCF's r²SCAN with all electrons in 11 small molecules, the gradients at In, Ga and Zn were on average 10 to 12% too small with the usual potentials, and 2 to 4% with semicore ones, which free the next s and p shells. With either they were about 4% too small at O, and 3% too large at H. In four cells of amorphous InGaZnO₄, semicore potentials raised In's by 10%, Ga's by 9% and Zn's by 4%. No value here is corrected for that. In five defects' cells with the usual potentials, a cutoff of 600 eV or four k-points moved an element's in r²SCAN by under 1% on average. No larger cell was tried, and no second code has repeated a film.", "lab_check": "Against seven measured couplings of Zn, Ga and O in crystalline oxides and hydroxides, r²SCAN's median miss was 20%, which misses our bar of 15%, LAK's 20% and HSE06's 18%. r²SCAN's were 20 to 26% too small at three Ga, 43% at the one Zn, and up to 17% too large at three O. With semicore potentials, which we tried afterwards, its median miss was 18%. We found none at In or H, or in a film.", "series": "Quadrupole couplings: single H atoms in oxygen vacancies in amorphous InGaZnO₄", "cell": {"name": "cell 2, site 136", "atoms_with_no_defect": "In24 Ga24 Zn24 O96", "side_Å": 12.93, "film's_density_g/cm³": 5.84}, "charge": "−1", "hydrogen_is": "H on metal", "metals_about_the_vacant_site_in_the_perfect_film": "GaZn2", "atoms_within_4_Å_of_the_defect_or_described_below,_by_their_numbers_in_this_cell,_xyz_in_Å": "the vacant site: -0.41 0.37 -0.01; H 167: 0.00 0.00 0.00; Zn 71: 0.45 -1.21 1.04; Ga 32: 0.26 0.07 -1.69; In 7: -1.08 2.50 -1.24; O 165: -0.75 -2.61 0.04; O 113: 0.86 -1.68 -2.07; O 121: 1.91 0.73 -2.07; Zn 51: -3.09 0.82 1.16; O 77: -1.13 0.02 -2.92; O 152: 2.43 -1.56 0.92; O 138: -3.44 -0.45 -0.40; O 92: 0.29 -1.17 2.92; O 123: 0.27 2.97 1.86; Zn 49: -2.53 -2.05 -0.98; O 133: -3.33 2.23 -0.29; O 114: -2.27 1.30 2.78; O 95: 2.54 0.79 2.25; Ga 43: 0.51 -3.22 -1.24; Ga 35: 2.07 2.51 1.92; Zn 68: 2.67 -1.05 -2.52; Ga 44: 3.68 -0.18 1.16; Zn 52: 2.91 2.22 -1.51", "about_this_form": ["A wider search in r²SCAN has since found a lower form at this site and charge.", "Its H is bonded as at charge +1, and metals nearby trap the two further electrons. Except in Ga-rich films with no In, such forms nearly always lie over their site's form at +1 in HSE06, even with the Fermi level at the conduction edge.", "The film doesn't go back once this defect is undone, so its changes include a lasting rearrangement."], "nuclei": [{"nucleus": "²H of atom 167", "is": "an H on metal", "neighbours_(and_how_many_O_each_metal_has)": "Zn at 1.66 Å (3 O), Ga at 1.71 Å (3 O); nearest O at 2.71 and 2.80 Å", "C_Q_MHz": {"r²SCAN": 0.069, "LAK": 0.071, "HSE06": 0.071}, "η": {"r²SCAN": 0.34, "LAK": 0.33, "HSE06": 0.33}}, {"nucleus": "¹⁷O of atom 133", "is": "the most changed O within 4 Å", "neighbours_(and_how_many_O_each_metal_has)": "Ga at 1.93 Å (4 O), Zn at 2.04 Å (4 O), In at 2.07 Å (5 O), In at 2.45 Å (3 O)", "from_the_defect_Å": 3.47, "in_the_perfect_film": "Ga at 1.86 Å (4 O), Zn at 1.99 Å (4 O), In at 2.02 Å (5 O)", "moved_from_there_Å": 0.09, "in_the_perfect_film_in_r²SCAN": {"C_Q_MHz": 5.1, "η": 0.63}, "C_Q_MHz": {"r²SCAN": -2.14, "LAK": -1.97, "HSE06": -2.3}, "η": {"r²SCAN": 0.68, "LAK": 0.69, "HSE06": 0.68}}, {"nucleus": "⁶⁷Zn of atom 71", "is": "the nearest metal to an H on metal", "neighbours": "O at 1.89, 2.01 and 2.10 Å; H at 1.66 Å; nearest metal Ga at 3.02 Å", "from_the_defect_Å": 1.66, "in_the_perfect_film": "O at 1.90, 1.93, 2.06 and 2.14 Å; nearest metal Ga at 3.03 Å", "moved_from_there_Å": 0.23, "in_the_perfect_film_in_r²SCAN": {"C_Q_MHz": -24.3, "η": 0.53}, "C_Q_MHz": {"r²SCAN": -22.1, "LAK": -22.3, "HSE06": -23.1}, "η": {"r²SCAN": 0.7, "LAK": 0.69, "HSE06": 0.68}}, {"nucleus": "¹¹⁵In of atom 7", "is": "a metal with a share of the trapped electrons", "neighbours": "O at 2.19, 2.45 and 2.45 Å; nearest metal Ga at 2.81 Å", "from_the_defect_Å": 2.55, "in_the_perfect_film": "O at 2.09, 2.10, 2.10, 2.15 and 2.24 Å; nearest metal Zn at 2.92 Å", "moved_from_there_Å": 4.0, "s_electrons_gained_in_r²SCAN": 0.39, "in_the_perfect_film_in_r²SCAN": {"C_Q_MHz": -189, "η": 0.55}, "C_Q_MHz": {"r²SCAN": -384, "LAK": -391, "HSE06": -393}, "η": {"r²SCAN": 0.21, "LAK": 0.2, "HSE06": 0.22}}], "other_atoms_within_4_Å": {"columns": "the atom (and its neighbours), its distance from the defect in Å, C_Q in MHz in the perfect film in r²SCAN, the same here in r²SCAN, LAK and HSE06, and η here in r²SCAN", "rows": ["Ga 32 (3 O and 1 H, was 4 O) 1.71 16.0 -14.7 -14.5 -16.0 0.14", "O 165 (InGaZn2) 2.71 -1.94 1.93 1.90 1.91 0.72", "O 113 (Ga2Zn) 2.80 5.16 3.51 3.30 3.62 0.92", "O 121 (GaZn2, was InGaZn) 2.91 4.87 5.28 4.87 5.47 0.49", "Zn 51 (4 O) 2.96 31.1 31.7 32.3 32.4 0.76", "O 77 (GaZn2) 3.01 4.02 3.53 -3.28 3.66 0.98", "O 152 (Ga2Zn) 3.03 5.60 5.36 4.97 5.57 0.28", "O 138 (InGaZn2) 3.16 -3.08 -2.86 -2.72 -2.98 0.96", "O 92 (GaZn2) 3.16 5.00 5.26 4.82 5.45 0.43", "O 123 (Ga2Zn) 3.28 4.74 4.75 4.45 4.93 0.67", "Zn 49 (4 O) 3.36 -23.4 -21.4 -21.8 -22.4 0.83", "O 114 (GaZn2) 3.48 4.85 4.84 4.37 5.06 0.48", "O 95 (Ga2Zn) 3.48 4.69 5.07 4.71 5.26 0.69", "Ga 43 (4 O) 3.49 -11.5 13.7 13.6 14.1 0.94", "Ga 35 (4 O, was 5 O) 3.78 23.1 16.8 16.9 17.4 0.71", "Zn 68 (4 O) 3.81 43.2 -16.3 -16.6 -17.2 0.38", "Ga 44 (4 O) 3.86 -15.5 -14.4 14.4 -14.9 0.99", "Zn 52 (5 O, was 4 O) 3.96 40.2 29.7 30.1 -30.6 0.98"]}, "run_times": ["r²SCAN ground state, with core levels and field gradients, in VASP, 2 runs (168 atoms): 779 to 1,333 s each on 16 vCPUs (AMD EPYC).", "LAK ground state, with core levels and field gradients, in VASP (168 atoms): 943 s on 16 vCPUs (AMD EPYC).", "HSE06 ground state, with core levels and field gradients, in VASP (168 atoms): 3,233 s on 16 vCPUs (AMD EPYC)."]}